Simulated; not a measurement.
{"title": "A matched pair for the selective deposition of Ru: Ru(cymene)(chd), with BuSH as the inhibitor, on Cu(111) and on SiOCH", "precursor": "Ru(cymene)(chd) [(1,3-cyclohexadiene)(p-cymene)ruthenium]", "inhibitor": "BuSH [butanethiol]", "co-reactant": "H₂ [hydrogen]", "series": ["Selective deposition: each precursor, after BuSH [butanethiol], on two surfaces. The first is bare Cu(111), and the second is methylated amorphous SiO₂ (a model of SiOCH), with 2.8 Si–CH₃ and 1.4 OH per nm²", "Selective deposition: Ru(cymene)(chd) [(1,3-cyclohexadiene)(p-cymene)ruthenium], after each inhibitor, on two surfaces. The first is bare Cu(111), and the second is methylated amorphous SiO₂ (a model of SiOCH), with 2.8 Si–CH₃ and 1.4 OH per nm²"], "method": "Plane-wave PAW DFT, on periodic slabs. Learned potentials quenched any glass and proposed the poses and paths, and r²SCAN+rVV10 refined the lowest, so it gives the structures, bond lengths and charges. The other functionals' energies are single points on those structures, with hybrids only where the slab has a gap. A lower pose or path may exist, and only a few sorts of first reaction were searched. On a layer those were up to three sorts at what is left of the surface, and one attack on the inhibitor.", "known_errors": "Such calculations failed our test of whether they predict a measured selectivity. A kinetic rule, which we fixed beforehand, turned their energies into a call of growth on one surface, on the other, or with no selectivity. It was right for 22 of 50 published cases (44%), where always saying “no selectivity” is right for 25. Of the 25 selective cases it got 6 and had 3 backwards, and it called 9 of the other 25 selective. Where all the functionals agreed it was right for 19 of 38. On 24 further cases it got 11, as does that same guess. This tests the slabs, the energies and that rule together, and says nothing of any one energy's accuracy. The simpler comparisons of rates that are given here weren't tested themselves, and neither they nor the methods' agreement should be read as a forecast of whether or where a film grows. Each surface is one small, ideal patch, which is taken to stay as it is. A rate is that of the most reactive site that was found, however scarce, so a face with few such sites can seem as reactive as one with many. Steps, grain boundaries, dirt, later reactions, the precursor's decomposition in the gas and the growth of nuclei are left out, so a ratio of first steps' rates isn't a film's selectivity. This method's transition states missed our check against measurements: r²SCAN+rVV10 put 18 of 19, mostly of small molecules on silicon and metals, lower against the gas than experiments do, and was off by 0.38 eV on average (76% of their mean size, or 3.7 decades in a rate at 250 °C), and rev-vdW-DF2 by 0.30 eV (59%). A second check judged r²SCAN+rVV10's mean errors by pass marks that we fixed beforehand. Its measurements are mostly of small molecules, and its desorptions mostly of weakly bound ones, near 200 K. The 55 free-energy barriers to desorption from metals were 22% off, mostly too high, which passes, but is no better than guessing one value for all (rev-vdW-DF2 was 30% off, mostly too low, and misses). Without Au and Ag r²SCAN+rVV10's error is 32%, which would miss. The 31 on bare oxides and graphite were 18% off, which passes (rev-vdW-DF2 was 29% off, and misses). The 20 prefactors of desorption were 1.5 decades off, mostly too high, which only just passes, but is no better than guessing one value for all. The 16 free-energy barriers to a first reaction on metals were 26% off, mostly too low, which misses (rev-vdW-DF2 was 26% off, mostly too low, and misses). The 14 free-energy barriers to a layer's decomposition on metals were 51% off, mostly too high, which misses, and is no better than guessing one value for all (rev-vdW-DF2 was 50% off, and misses). The worst was four times too high, in a perfect layer that left its fragments no free site, and 3 more layers gave no value. The 10 chances that a precursor reacts at a collision were 4.2 decades off, too high in 8, which misses, and is no better than guessing one value for all (rev-vdW-DF2 was 4.0 decades off, too high in 8, and misses). About half of those references are our estimates from the dose that saturates a face, whereas the calculation is for its best site. The 12 chances that H₂ or CH₄ reacts at a collision with a metal were 1.6 decades off, too high in 12, which passes (rev-vdW-DF2 was 1.0 decades off, too high in 10, and passes). The 43 full layers' densities were 27% off, which misses. On metals the outcome was right for 42 of 43 molecules that react on heating, and 18 of 27 that leave whole, which misses. Another 5 of its slowest cases hadn't ended. No rate was checked for a precursor of Mo, Ru or Hf, on a native oxide, or for any precursor on a layer. The SiOCH slab may not be in its lowest form. ", "definitions": "Energies are electronic ones, in eV, with no zero-point term. A binding energy, a top and a reaction energy count from the surface and the molecule apart, and are negative where they lie lower. A reaction's top is its highest saddle, or what stands in for one, and its products may lie higher still. Its barrier is that top above the whole molecule's bound state, as it's given. No barrier was searched between that state and the gas or a path's start, so the desorption barrier is taken as the binding's size. A reaction's values are those of the site where its path was followed, and its product may lie lower at another. A table of the fastest reaction's rates takes each method's own fastest at each temperature. But on a layer each reaction's way in from the gas was followed too, and gives the top where it's the harder step. A layer's loss counts from the intact layer, with any co-reactant apart. It's that of one of the better-held molecules, so a weaker one may go sooner, and the last ones later. A method that has no value for it is given r²SCAN+rVV10's in the fates. Those and the uptakes are a freshly dosed layer's, before any co-reactant. A star marks what is bound to the surface, and ·H a molecule or ligand that has taken up a hydrogen.", "rates": {"about": "Rates are by transition-state theory, from each named method's energies on r²SCAN+rVV10's structures, with a value for each temperature. The spread is the range of the methods' logarithms. rev-vdW-DF2 and optB88-vdW are close kin, so their agreement shows little. Gases are ideal, with their translation, rigid rotation, symmetry number and spin. Calculated vibrations are r²SCAN+rVV10's harmonic ones, of the whole molecule and of the surface's light atoms that it engages. A small imaginary one counts as real, and any under 50 cm⁻¹ is raised to that. Estimated vibrations come from a rule of ours, which turns a gas's rigid motions into soft vibrations and is fitted to calculated ones, so their prefactors are only typical ones. On 919 calculated states, most of them outside that fit, it misses the free energy's thermal part by 12% on average (about 13-fold in a rate at 280 °C), and by far more with bulky ligands, so it's shifted to match a like calculated state where there is one. For a bulky precursor that is bonded or reacting on an insulator's layer, that shift instead comes from fits of ours to how tightly its structure is held, made on about 4,000 calculated states. With each face left out in turn, they miss those states' thermal part by 5% on average (about threefold in a rate at 250 °C). They're less sure in the most crowded states, and at a top that is no saddle. On a conductor's layer the same fits are used, and are less sure, since they were made on insulators. They're corrected there by half of their mean miss on the clean face, for that precursor or else for others. Every site is taken to cover 0.2 nm², to match the calculated one, to ignore its neighbours and to trap each molecule that strikes it while it's empty. Desorption follows from that by detailed balance. “At once” marks a constant over kT/h, about 10¹³ s⁻¹, where this theory fails and no spread is given. A reaction's rate is how fast an unreacted site is converted for good, if that were its only reaction. A product can fall back until its by-product leaves, or until a further step uses it up, which is assumed to take a second. Only the time that a site spends unreacted is counted, so a rate can exceed that step's. A layer's group that leaves as a molecule counts as lost only once it's in the gas. An H atom that splits off an arriving molecule on a metal is assumed not to return. The rate includes the wait for a molecule, so it can't exceed the collisions, and methods that all reach that limit may still differ on the barrier. Tunnelling, other conformers and a weakly bound molecule's free gliding are left out, so the spread isn't the whole error. These are single steps on an ideal face, and not rates of growth.", "celsius": [150, 250, 350], "pressures_Pa": {"precursor": 10, "inhibitor": 100, "co-reactant": 100}}, "surfaces": {"Cu(111)": {"is": "bare Cu(111)", "work_function_eV": {"r²SCAN+rVV10": 4.94}}, "SiOCH": {"is": "methylated amorphous SiO₂ (a model of SiOCH), with 2.8 Si–CH₃ and 1.4 OH per nm²", "note": "This is one patch of 1.5 nm² of one glass, whose sites differ from each other and from other patches'. It has strained small rings, and hollows about 5 Å deep. Its methyls are all on top, where a real low-k film also has them inside, and often pores.", "slab's_band_edges_from_the_vacuum_eV": {"r²SCAN+rVV10": {"highest_filled": -7.73, "lowest_empty": -1.43}, "HSE06-D3(BJ)": {"highest_filled": -8.57, "lowest_empty": -1.24}}}}, "precursor_on_the_clean_surfaces": {"Cu(111)": {"cell": "1.48 nm², 108 atoms before the gas, 3×3 k-points and 510 eV", "doubts": ["Some of these results are doubtful; see the notes after them."], "whole_molecule": {"held_by": "no bond or hydrogen bond, going by distances", "shortest_distances_Å": {"its H to the face's Cu": 1.97}, "bader_charge_of_the_bound_molecule_e": 0.03, "binding_energy_eV": {"r²SCAN+rVV10": -1.25, "rev-vdW-DF2": -0.93, "optB88-vdW": -1.14, "spread": "0.32 eV (26%)"}, "vibrations": "calculated", "desorption": {"log10_prefactor_per_second_at_250_C": 17.8, "log10_rate_constant_per_second": {"r²SCAN+rVV10": [3.5, 6.3, 8.1], "rev-vdW-DF2": [7.3, 9.4, 10.7], "optB88-vdW": [4.9, 7.4, 9.0], "spread": [3.8, 3.1, 2.6]}}}, "fastest_reaction_by_r²SCAN+rVV10_at_250_C": {"equation": "Ru(cymene)(chd) → C₁₆H₂₁Ru* + H*, by C–H scission", "doubts": ["Some of these results are doubtful; see the notes after them."], "sort": "scission of one of its C–H bonds", "lengths_at_its_top_Å": {"C–H, parting": 1.81}, "bader_charge_of_the_gas's_atoms_at_its_end_e": -0.47, "reaction_energy_eV": {"r²SCAN+rVV10": -1.39, "rev-vdW-DF2": -0.81, "optB88-vdW": -0.94, "spread": "0.58 eV (42%)"}, "vibrations": "calculated and estimated", "log10_prefactor_per_second_at_250_C": 13.3, "notes_on_the_results": {"doubts": ["By r²SCAN+rVV10 at 250 °C its H could return within a second, so its rate holds only if that H is carried off.", "Its reaction energy is that of a lower form of the product, to which no way was calculated."]}}, "other_reactions": [{"equation": "Ru(cymene)(chd) → Ru(chd)* + cymene*", "doubts": ["Some of these results are doubtful; see the notes after them."], "r²SCAN+rVV10": {"reaction_energy_eV": -1.54}, "notes_on_the_results": {"doubts": ["At 250 °C its product mostly falls back.", "Its reaction energy is that of a lower form of the product, to which no way was calculated."]}}], "notes_on_the_results": {"doubts": ["The lowest pose, at -1.26 eV in r²SCAN+rVV10, has one of the molecule's own bonds open. It isn't taken as the bound molecule, as a reaction's path opens such a bond on its way. That can be easy, and a molecule that settles in that pose is held more firmly, and may face higher barriers, than is given."]}}, "SiOCH": {"cell": "1.45 nm², 109 atoms before the gas, 1×1 k-points and 540 eV", "doubts": ["Some of these results are doubtful; see the notes after them."], "whole_molecule": {"held_by": "no bond or hydrogen bond, going by distances", "shortest_distances_Å": {"its Ru to the face's H": 2.81}, "bader_charge_of_the_bound_molecule_e": 0.04, "binding_energy_eV": {"r²SCAN+rVV10": -0.93, "rev-vdW-DF2": -0.79, "optB88-vdW": -1.23, "HSE06-D3(BJ)": -1.02, "ωB97M-V": -1.08, "spread": "0.44 eV (47%)"}, "vibrations": "calculated", "desorption": {"log10_prefactor_per_second_at_250_C": 19.1, "log10_rate_constant_per_second": {"r²SCAN+rVV10": [9.4, 11.3, 12.5], "rev-vdW-DF2": [11.0, 12.6, "at once"], "optB88-vdW": [5.9, 8.4, 10.1], "HSE06-D3(BJ)": [8.3, 10.4, 11.8], "ωB97M-V": [7.6, 9.8, 11.3], "spread": [5.1, 4.2, null]}}}, "fastest_reaction_by_r²SCAN+rVV10_at_250_C": {"equation": "O–H* + Ru(cymene)(chd) → O–Ru(cymene)(chd·H)*", "doubts": ["Some of these results are doubtful; see the notes after them."], "sort": "addition of the face's O–H to its chd ligand and its Ru", "lengths_at_its_top_Å": {"O–H, parting": 1.87, "H–C, forming": 1.14, "Ru–O, forming": 2.92}, "bader_charge_of_the_gas's_atoms_at_its_end_e": 0.72, "reaction_energy_eV": {"r²SCAN+rVV10": -0.7, "rev-vdW-DF2": -0.5, "optB88-vdW": -0.96, "HSE06-D3(BJ)": -0.65, "ωB97M-V": -0.8, "spread": "0.46 eV (66%)"}, "vibrations": "calculated", "log10_prefactor_per_second_at_250_C": 12.0, "notes_on_the_results": {"doubts": ["By r²SCAN+rVV10 at 250 °C its product mostly falls back, so its rate rests on the assumed further step, and would be higher if that is quicker."]}}, "other_reactions": [{"equation": "O–H* + Ru(cymene)(chd) → O–Ru(chd)(cymene·H)*", "r²SCAN+rVV10": {"reaction_energy_eV": -0.23}, "notes_on_the_results": {"doubts": ["At 250 °C its product mostly falls back.", "A path with a saddle 0.11 eV lower was passed over, for its poorer product or its other stages."]}}, {"equation": "Ru(cymene)(chd) → Ru(cymene)* + chd", "doubts": ["Some of these results are doubtful; see the notes after them."], "r²SCAN+rVV10": {"reaction_energy_with_the_by_product_in_the_gas_eV": 3.01}, "notes_on_the_results": {"doubts": ["Its saddle is that of one stage of the reaction, and wasn't joined to the reactants and the product, so a higher one may lie on the way."]}}], "notes_on_the_results": {"doubts": ["D3's coefficients for Ru switch near these structures, by a step of about 0.13 eV for each such atom, so HSE06-D3(BJ)'s values are less sure."]}}}, "inhibitor_on_the_clean_surfaces": {"Cu(111)": {"cell": "0.88 nm², 64 atoms before the gas, 4×4 k-points and 510 eV", "whole_molecule": {"held_by": "1 bond between its S and the face's Cu", "shortest_distances_Å": {"its S to the face's Cu": 2.34}, "bader_charge_of_the_bound_molecule_e": 0.05, "binding_energy_eV": {"r²SCAN+rVV10": -1.14, "rev-vdW-DF2": -0.9, "optB88-vdW": -1.0, "spread": "0.24 eV (21%)"}, "vibrations": "calculated", "desorption": {"log10_prefactor_per_second_at_250_C": 17.3, "log10_rate_constant_per_second": {"r²SCAN+rVV10": [4.6, 7.0, 8.7], "rev-vdW-DF2": [7.4, 9.3, 10.6], "optB88-vdW": [6.3, 8.4, 9.9], "spread": [2.8, 2.3, 1.9]}}}, "fastest_reaction_by_r²SCAN+rVV10_at_250_C": {"equation": "BuSH → SBu* + H*, by S–H scission", "doubts": ["Some of these results are doubtful; see the notes after them."], "sort": "scission of its S–H bond", "lengths_at_its_top_Å": {"S–H, parting": 1.67}, "bader_charge_of_the_gas's_atoms_at_its_end_e": -0.68, "reaction_energy_eV": {"r²SCAN+rVV10": -1.89, "rev-vdW-DF2": -1.42, "optB88-vdW": -1.44, "spread": "0.47 eV (25%)"}, "vibrations": "calculated", "log10_prefactor_per_second_at_250_C": 13.1, "notes_on_the_results": {"doubts": ["Its reaction energy is that of a lower form of the product, to which no way was calculated."]}}, "other_reactions": [{"equation": "BuSH → SH* + C₄H₉*", "doubts": ["Some of these results are doubtful; see the notes after them."], "r²SCAN+rVV10": {"reaction_energy_eV": -1.34}, "notes_on_the_results": {"doubts": ["At 250 °C its product mostly falls back.", "Its reaction energy is that of a lower form of the product, to which no way was calculated."]}}]}, "SiOCH": {"cell": "1.45 nm², 109 atoms before the gas, 1×1 k-points and 540 eV", "whole_molecule": {"held_by": "1 hydrogen bond between its S and the face's H and 1 hydrogen bond between its H and the face's O", "shortest_distances_Å": {"its S to the face's H": 2.22, "its H to the face's O": 2.27}, "bader_charge_of_the_bound_molecule_e": 0.06, "binding_energy_eV": {"r²SCAN+rVV10": -0.76, "rev-vdW-DF2": -0.75, "optB88-vdW": -0.96, "HSE06-D3(BJ)": -0.87, "ωB97M-V": -0.77, "spread": "0.21 eV (28%)"}, "vibrations": "calculated", "desorption": {"log10_prefactor_per_second_at_250_C": 16.9, "log10_rate_constant_per_second": {"r²SCAN+rVV10": [9.3, 10.8, 11.7], "rev-vdW-DF2": [9.4, 10.8, 11.8], "optB88-vdW": [6.8, 8.8, 10.1], "HSE06-D3(BJ)": [7.9, 9.6, 10.8], "ωB97M-V": [9.1, 10.6, 11.6], "spread": [2.6, 2.0, 1.7]}}}, "fastest_reaction_by_r²SCAN+rVV10_at_250_C": {"equation": "OH* + BuSH → SBu* + H₂O", "sort": "condensation of its S–H with the face's O–H group", "lengths_at_its_top_Å": {"S–H, parting": 1.76, "Si–O, parting": 1.8, "H–O, forming": 1.11, "Si–S, forming": 2.4}, "reaction_energy_with_the_by_product_in_the_gas_eV": {"r²SCAN+rVV10": 0.29, "rev-vdW-DF2": 0.25, "optB88-vdW": 0.14, "HSE06-D3(BJ)": 0.13, "ωB97M-V": 0.24, "spread": "0.16 eV (55%)"}, "desorption_barrier_of_the_by_product_eV": {"r²SCAN+rVV10": 0.32, "rev-vdW-DF2": 0.26, "optB88-vdW": 0.31, "HSE06-D3(BJ)": 0.26, "ωB97M-V": 0.28, "spread": "0.06 eV (19%)"}, "vibrations": "calculated and estimated", "log10_prefactor_per_second_at_250_C": 11.5}, "other_reactions": [{"equation": "BuSH → SBu* + H*, by S–H scission, opening one of the face's Si–O bonds", "r²SCAN+rVV10": {"reaction_energy_eV": -0.4}, "notes_on_the_results": {"doubts": ["At 250 °C its product mostly falls back."]}}]}}, "inhibitor_layers": {"Cu(111)": {"form": "a layer of C₄H₉S from BuSH, held by S–Cu bonds (BuSH → C₄H₉S* + ½ H₂)", "molecules_in_the_cell": 9, "molecules_per_nm2": 6.1, "height_Å": 7.9, "bonds_to_the_face": {"S–Cu": {"for_each_molecule": 3.0, "mean_Å": 2.31}}, "share_of_the_face_hidden_from_above": 0.97, "widest_opening_from_above_Å": 0.4, "widest_opening_with_one_missing_Å": 2.2, "energy_of_adding_the_first_eV": {"r²SCAN+rVV10": -1.59, "rev-vdW-DF2": -1.2, "optB88-vdW": -1.23, "spread": "0.39 eV (25%)"}, "loss_by_heat": {"equation": "C₄H₉S* → C₄H₉* + S*", "doubts": ["Some of these results are doubtful; see the notes after them."], "reaction_energy_eV": {"r²SCAN+rVV10": 1.39, "rev-vdW-DF2": 1.29, "optB88-vdW": 1.25, "spread": "0.14 eV (10%)"}, "vibrations": "calculated and estimated", "log10_rate_of_crossing_its_top_per_molecule_per_second": {"r²SCAN+rVV10": [-5.1, -1.6, 0.7], "rev-vdW-DF2": [-3.7, -0.5, 1.7], "optB88-vdW": [-3.4, -0.3, 1.9], "spread": [1.7, 1.3, 1.2]}, "notes_on_the_results": {"doubts": ["By r²SCAN+rVV10 at 250 °C its product mostly falls back, so its rate of crossing is an upper limit on its decomposing by this path.", "In C₄H₉S* → C₄H₉* + S* nothing was followed to the gas. Its products lie where the path ended, which may be far above their lowest places. So the molecule may decompose nearly as fast as it crosses that top."]}}, "loss_by_H₂": {"equation": "C₄H₉S* + H₂ → BuSH + H*", "reaction_energy_with_the_by_product_in_the_gas_eV": {"r²SCAN+rVV10": 1.69, "rev-vdW-DF2": 1.47, "optB88-vdW": 1.7, "spread": "0.23 eV (14%)"}, "the_same_with_the_product_settled_to_a_lower_form_which_the_rates_do_not_use_eV": {"r²SCAN+rVV10": 1.4, "rev-vdW-DF2": 1.22, "optB88-vdW": 1.45, "spread": "0.23 eV (16%)"}, "vibrations": "calculated", "notes_on_the_results": {"doubts": ["This is of H₂'s binding. No bound state of the whole molecule was found."]}}}, "SiOCH": {"no_layer": "No layer was built, since by r²SCAN+rVV10 the whole molecule leaves within a second even at 100 °C, and no reaction that was found would leave a lasting product within an hour at 1 kPa and up to 400 °C."}}, "precursor_on_a_full_layer": {"Cu(111)": {"note": "These take the layer as given, though r²SCAN+rVV10 doesn't show it to stay at 350 °C.", "cell": "1.48 nm², with 234 atoms in the slab and its layer, 2×2 k-points and a cutoff of 510 eV", "whole_molecule": {"held_by": "no bond or hydrogen bond, going by distances", "shortest_distances_Å": {"its H to an inhibitor's H": 2.21}, "height_of_its_Ru_above_the_undisturbed_layer's_highest_heavy_atom_Å": 3.8, "bader_charge_of_the_bound_molecule_e": 0.01, "binding_energy_eV": {"r²SCAN+rVV10": -0.54, "rev-vdW-DF2": -0.51, "optB88-vdW": -0.79, "spread": "0.28 eV (52%)"}, "vibrations": "estimated", "desorption": {"log10_rate_constant_per_second": {"r²SCAN+rVV10": ["at once", "at once", "at once"], "rev-vdW-DF2": ["at once", "at once", "at once"], "optB88-vdW": [10.8, 12.4, "at once"]}}}}}, "precursor_on_a_layer_with_one_molecule_missing": {"Cu(111)": {"note": "These take the layer as given, though r²SCAN+rVV10 doesn't show it to stay at 350 °C.", "cell": "1.48 nm², with 220 atoms in the slab and its layer, 2×2 k-points and a cutoff of 510 eV", "whole_molecule": {"held_by": "no bond or hydrogen bond, going by distances", "shortest_distances_Å": {"its C to an inhibitor's H": 2.61}, "height_of_its_Ru_above_the_undisturbed_layer's_highest_heavy_atom_Å": 2.5, "bader_charge_of_the_bound_molecule_e": 0.01, "binding_energy_eV": {"r²SCAN+rVV10": -0.76, "rev-vdW-DF2": -0.65, "optB88-vdW": -1.0, "spread": "0.35 eV (46%)"}, "vibrations": "estimated", "desorption": {"log10_prefactor_per_second_at_250_C": 18.9, "log10_rate_constant_per_second": {"r²SCAN+rVV10": [11.2, 12.7, "at once"], "rev-vdW-DF2": [12.6, "at once", "at once"], "optB88-vdW": [8.4, 10.4, 11.8], "spread": [4.2, null, null]}}}, "fastest_reaction_by_r²SCAN+rVV10_at_250_C": {"equation": "Ru(cymene)(chd) → C₁₆H₂₁Ru* + H*, by C–H scission", "doubts": ["Some of these results are doubtful; see the notes after them."], "sort": "scission of one of its C–H bonds", "lengths_at_its_top_Å": {"C–H, parting": 1.99}, "reaction_energy_eV": {"r²SCAN+rVV10": 1.49, "rev-vdW-DF2": 1.79, "optB88-vdW": 1.31, "spread": "0.48 eV (32%)"}, "vibrations": "estimated", "log10_prefactor_per_second_at_250_C": 11.3, "notes_on_the_results": {"doubts": ["By r²SCAN+rVV10 at 250 °C its H could return within a second, so its rate holds only if that H is carried off.", "Its saddle wasn't followed down to the reactants and the products."]}}}}, "comparison": {"about": "These are calculated steps on ideal slabs, and no forecast of whether or where a film grows, even where the methods agree. A rule that we built on such steps called 22 of 50 published cases of selective deposition rightly (44%), where always saying “no selectivity” gets 25. What follows comes from the same states as the rates above. The precursor's uptake is how often an empty site gains it for at least a second. Where the bound molecule stays that long, every collision is assumed to count, less any that a calculated saddle before that state turns back. Otherwise it's the collisions times the chance of its likeliest reaction that leaves its central atom there. It has a range where a product can fall back or carry that atom off, or where the whole molecule, if it ignored its neighbours, would fill most sites but leaves within a second, as the further step that uses that state up takes a second or no time. Where r²SCAN+rVV10 has a by-product leave within that second, its calculated exit is the further step, and gives no range. By our own criterion the inhibitor stays where a lone molecule takes the layer's form within 100 s at 100 Pa, and then can't return to the gas within a second. A form that loses an H to a metal, or an acidic one to a bare metallic nitride's N or a metal's adsorbed O (whose hop to the metal is assumed), stays instead unless it's over 0.2 eV uphill in free energy, with that H adsorbed or gone as H₂ at 0.1 Pa, and always where we lack the H's energy. The layer is then taken to be complete, unless heat removes one of its molecules, or takes one over the top of a scission on a metal (other than a β hydrogen's), within a second, which may only thin it, and the precursor then has no rate. Nor has it where a form that wouldn't last crosses such a top, or loses one of two fragments other than H, sooner than it returns to the gas. Otherwise, where no form stays the surface is taken to be clean, though a few molecules may still break there, and where only another form does, whose layer wasn't calculated, the precursor has no rate. A layer is full by our own cut-off on what a further molecule gains, and a missing molecule's site is as it was before the inhibitor came. Further bonds, cross-links and reactions of a molecule's leftover ligands are left out, and only a few sorts of loss were searched. A form that has given off a by-product is assumed not to return, though on a hydroxylated oxide it might, by taking a neighbouring OH's proton.", "the_inhibitor's_fate": {"Cu(111)": {"r²SCAN+rVV10": ["stays", "stays", "may decompose"], "rev-vdW-DF2": ["stays", "stays", "may decompose"], "optB88-vdW": ["stays", "stays", "thins or decomposes"]}, "SiOCH": {"r²SCAN+rVV10": ["reacts too slowly to stay", "reacts too slowly to stay", "reacts too slowly to stay"], "rev-vdW-DF2": ["reacts too slowly to stay", "reacts too slowly to stay", "reacts too slowly to stay"], "optB88-vdW": ["reacts too slowly to stay", "reacts too slowly to stay", "reacts too slowly to stay"], "HSE06-D3(BJ)": ["reacts too slowly to stay", "reacts too slowly to stay", "reacts too slowly to stay"], "ωB97M-V": ["reacts too slowly to stay", "reacts too slowly to stay", "reacts too slowly to stay"]}}, "log10_of_the_precursor's_uptake_on_Cu(111)_over_that_on_SiOCH": {"without the inhibitor": {"r²SCAN+rVV10": ["8.3 to 13.7", "7.3 to 14.1", "6.6 to 14.4"], "rev-vdW-DF2": ["4.8 to 12.2", "2.9 to 12.7", "2.8 to 13.1"], "optB88-vdW": ["4.2 to 9.9", "2.0 to 11.1", "1.0 to 11.8"], "spread": [4.1, 5.3, 5.6]}}, "at_250_C": {"the inhibitor": "By r²SCAN+rVV10, on Cu(111) the inhibitor stays, and on SiOCH it reacts too slowly to stay. On Cu(111) heat breaks up a better-held molecule of the layer in very roughly 10^2 s (C₄H₉S* → C₄H₉* + S*, +1.4 eV), though its fragments lie so high, where its path ended, that they would nearly always rejoin. What that leaves can differ from the calculated gap.", "without the inhibitor": "By r²SCAN+rVV10, on Cu(111) the precursor is taken up by reacting (Ru(cymene)(chd) → C₁₆H₂₁Ru* + H*, by C–H scission), at about 10^3 s⁻¹. On Cu(111) that holds only if the H that it loses doesn't return. On SiOCH the precursor is taken up by reacting (O–H* + Ru(cymene)(chd) → O–Ru(cymene)(chd·H)*), at under 10^-10 s⁻¹, or at about 10^-4 s⁻¹ if that product, which can fall back, is used up at once. On SiOCH that reaction may have an easier way than the one that is given, so the rate may be too low. Its calculated uptake is at least tenfold faster on Cu(111) by all 3 methods."}}, "run_times": {"about": "Measured hours of all the calculations that this pair draws on, most of which other records share. A card is a GPU.", "programs": ["dft", "dft", "PET-MAD-S 1.6.0", "simple-dftd3 1.7"], "r²SCAN+rVV10": {"core_hours": 4987.4, "card_hours": 0.58}, "rev-vdW-DF2": {"core_hours": 288.9}, "optB88-vdW": {"core_hours": 282.42}, "HSE06-D3(BJ)": {"core_hours": 0.18, "card_hours": 0.09}, "ωB97M-V": {"core_hours": 0.51, "card_hours": 0.18}, "searches, and other runs": {"core_hours": 1206.02, "card_hours": 0.31}}}